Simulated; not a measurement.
{"formula": "CdS", "space_group": "F-43m", "property": "surface energy and band edges", "of": {"face": "(3 3 1)", "terminations": ["S, with Cd at 0.34 Å beneath it as cut", "Cd, with S at 0.34 Å beneath it as cut"]}, "method": {"name": "r²SCAN on a slab", "program": "dft"}, "notes": ["The cut breaks 8.0 Cd–S (2.55 Å) bonds per nm², for the two new faces together.", "The slab's two sides differ, so its energy and stress are their means, and any pair of numbers is in the order of the terminations.", "The slab is bare and stoichiometric. A learned potential (PET-OMat) chose its cut.", "The remaining notes are on the crystal's structure and ground state.", "The gap in r²SCAN is typically 20 to 30% too narrow, by our tests."], "caution": "Some of these results are doubtful; see the notes after them.", "values": {"mean_surface_energy_J_per_m2": null, "ionisation_energy_eV": null, "electron_affinity_eV": null}, "structure": {"cell": {"a": 5.878}, "sites": [["Cd", "4a", 0, 0, 0], ["S", "4c", 0.25, 0.25, 0.25]], "relaxed_in": "r²SCAN", "starting_structure": "a measured one from the Crystallography Open Database", "slab": {"atoms": 32, "thickness_A": 21.6, "surface_cell": {"a": 4.16, "b": 9.29, "gamma": 77.1}}}, "ground_state": {"method": "r²SCAN", "program": "dft", "energy_above_hull_meV_per_atom": 0, "magnetic_order": "none"}, "notes_on_the_results": {"notes": ["As cut, the slab seems to have an electric field inside, from a polar cut or from charge that passes between its sides, and it wasn't relaxed. Another termination of this face needn't have one. Such a field tilts a slab's levels, and makes its energy depend on its thickness. So its figures are unreliable, and none is given as a value."], "on_the_method": {"known_error": "None applies, since it gives no value."}}, "run_times": {"this_property": ["The learned potential PET-OMat, first guess at the structure, which DFT may not use (2 atoms): 10 s on 4 vCPUs (AMD EPYC).", "The learned potential PET-OMat, screening and relaxations of candidate slabs, 4 runs (at most 128 atoms): from 25 s (1 face) to 94 s (7 faces) on 16 vCPUs, summing to 3.6 min.", "r²SCAN relaxation in a fixed cell (16 atoms, 12 k-points, cell with vacuum, 3 steps): 77 s on 4 vCPUs (AMD EPYC).", "r²SCAN relaxation in a fixed cell, 3 runs (cell with vacuum, 3 steps): from 19 s (22 atoms, 12 k-points) to 67 s (20 atoms, 9 k-points) on 16 vCPUs, summing to 2.2 min.", "r²SCAN single point, 11 runs: from 3 s (2 atoms, 270 k-points) to 71 s (28 atoms, 16 k-points, cell with vacuum) on 4 vCPUs, summing to 4.5 min.", "r²SCAN single point, 9 runs: from 11 s (2 atoms, 3,822 k-points) to 17 min (72 atoms, 42 k-points, cell with vacuum) on 16 vCPUs, summing to 34 min.", "r²SCAN single point with band energies, 2 runs (cell with vacuum): 89 s (22 atoms, 20 k-points, bands at 33 k-points) and 94 s (28 atoms, 16 k-points, bands at 28 k-points) on 16 vCPUs (Intel Xeon).", "r²SCAN single point with band energies, 2 runs (2 atoms, bands at 1 k-point): 1 s (6×6×6 k-mesh) and 3 s (5×5×5 k-mesh) on 4 vCPUs (AMD EPYC).", "HSE06 single point, 3 runs: from 4 s (2 atoms, 6×6×6 k-mesh) to 2.0 min (16 atoms, 9 k-points, cell with vacuum) on 16 vCPUs, summing to 3.8 min.", "Together these used 13 vCPU-hours.", "These runs were for 5 cuts of its faces together."]}}